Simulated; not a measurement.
{"title": "Ga(CH₃)₂* → GaCH₃* + CH₃*, at the two atoms of one dimer (Ge–Ga(CH₃)₂ and Ge–CH₃) on Ge(001)-2×1", "sort": "decomposition of an adsorbed fragment", "process": "epitaxy on Ge from the vapour, or its doping, pretreatment or contamination", "equation": "Ga(CH₃)₂* → GaCH₃* + CH₃*", "surface": "Ge(001)-2×1: rows of dimers, eight to a cell. It is clean but for the reacting site. The site is the two atoms of one dimer (Ge and Ge), of which the first bears Ga(CH₃)₂ and the second CH₃. In the equation, * marks a group on the surface.", "series": [{"series": "decomposition of an adsorbed fragment, as the crystal changes (reaction: Ga(CH₃)₂* → GaCH₃* + CH₃*; face: (001)-2×1; cover of the other sites: none; site: the two atoms of one dimer; other atom's group: CH₃)", "what_changes": "the crystal", "here": "Ge, at the two atoms of one dimer (Ge–Ga(CH₃)₂ and Ge–CH₃)"}, {"series": "decomposition of an adsorbed fragment, as the reaction changes (crystal: Ge; face: (001)-2×1; cover of the other sites: none; site: the two atoms of one dimer; other atom's group: CH₃)", "what_changes": "the reaction", "here": "Ga(CH₃)₂* → GaCH₃* + CH₃*, at the two atoms of one dimer (Ge–Ga(CH₃)₂ and Ge–CH₃)"}, {"series": "decomposition of an adsorbed fragment, as the site changes (reaction: Ga(CH₃)₂* → GaCH₃* + CH₃*; crystal: Ge; face: (001)-2×1; cover of the other sites: none; other atom's group: CH₃)", "what_changes": "the site", "here": "at the two atoms of one dimer (Ge–Ga(CH₃)₂ and Ge–CH₃)"}], "method": {"slab": "The slab has 7 atomic layers, and was built at the bulk's r²SCAN+rVV10 lattice constants. Its lowest two layers are held, as is the underside's ending of H. The top's reconstruction and cover were chosen, and weren't tested against others. For this record DFT relaxed all but the 64 held atoms of the slab's 157 (GaGe₁₁₂C₃H₄₁), in a periodic cell of 16.00 by 16.00 Å at 90° (2.56 nm²) that is 27.5 Å high.", "dft": "Plane-wave PAW DFT in our DFT code, with a cutoff of 510 eV (around which the plane waves fade out), the single k-point (0.25, 0.25), Gaussian smearing of 0.02 eV and a dipole correction. Structures were converged on r²SCAN+rVV10's own forces, to 0.03 eV/Å unless a doubt says otherwise, by our optimiser, in which a learned potential only chooses the next point. Each energy is then a single point with a search for lower electronic states, magnetic ones included. The values in HSE06-D3(BJ), rev-vdW-DF2 and RPBE are such single points on r²SCAN+rVV10's structures, and not those methods' own minima or saddles. RPBE has no dispersion term, so can put a state that dispersion binds, as it does a large adsorbed molecule, far too high.", "search": "Paths were searched with the potential PET-MAD (PET-MAD-S 1.6, learned from r²SCAN without spin), with D3(BJ) added. From 7 choices of reacting atoms it relaxed 102 poses with the bonds half made, tried to climb from 16 of them to saddles, and drove the bonds from 10 other starts, and found 8 paths, repeats included. The choices were of these sorts: the group's CH₃ moves to a surface Ge atom that is two bonds from its site, and its Ga atom bonds to a surface Ge atom that is bonded to its site; the group's CH₃ moves to a surface Ge atom that is two bonds from its site, and its Ga atom bonds to a surface Ge atom that is two bonds from its site; the group's CH₃ moves to a surface Ge atom that is three or more bonds from its site, and its Ga atom bonds to a surface Ge atom that is bonded to its site; the group's CH₃ moves to a surface Ge atom that is three or more bonds from its site, and its Ga atom bonds to a surface Ge atom that is two bonds from its site. 5 of the lowest paths were then tried in DFT. The record gives one that runs downhill from the gas if there is one, and otherwise the lowest, preferring those without side reactions. Each saddle has a negative curvature in DFT, and was followed down on both sides. A lower path, or another reaction altogether, may exist.", "zero_point_terms": "They are harmonic, from the vibrations of 18 atoms at and around the reacting bonds, with all the others held. Each is for r²SCAN+rVV10's own states, and needn't suit a method whose value is between others.", "warnings": "The optimiser's points go through the program's interface for dynamics, which can warn of a trajectory's energy whenever the search jumps to an unrelated structure. A real change of electronic state at a given structure shows against its single point, and is then listed as a doubt."}, "known_errors": ["This sort of step missed our check against measurements. Against a barrier that we estimated from the measured lifetime of SiH₃ on Si(001) and an assumed prefactor, with zero-point terms added and the lowest of our mechanisms, r²SCAN+rVV10 was 0.34 eV too low (36% of its size). On the same structures the error was 0.34 eV (37%) in HSE06-D3(BJ), 0.53 eV (56%) in rev-vdW-DF2, 0.40 eV (43%) in RPBE.", "In 94 random steps of this kind, a second search with two to four times the tries found a path more than 0.1 eV lower, or one with no barrier, in 6, where barriers averaged 1.0 eV. Six slower ones hadn't ended, and neither search can find a mechanism that wasn't among its routes.", "On our structures, mostly of non-metals, VASP's single points repeated 133 of r²SCAN+rVV10's barriers to 0.008 eV on average (1% of their mean size), and 159 reaction energies to 0.012 eV (1%). A finer k-mesh moved such values by under 0.01 eV on average (under 1%), and by 0.17 eV at most.", "Energies are electronic ones, extrapolated to no smearing, with no zero-point, thermal or entropy terms and no spin–orbit coupling. They hold for this slab and coverage, and the slab's size wasn't varied for this case."], "reacting_bonds": {"site_and_mechanism": "the group's CH₃ moves to a surface Ge atom that is three or more bonds from its site, and its Ga atom bonds to a surface Ge atom that is two bonds from its site", "bonds_to_form": ["C150–Ge10", "Ga149–Ge15"], "bonds_to_break": ["Ga149–C150"]}, "outcome": "One saddle was found on the path.", "values": [{"quantity": "barrier", "definition": "The energy of the saddle less that of the surface before the step. The path itself starts 0.10 eV above the latter, and no barrier between those two was calculated.", "eV": {"r²SCAN+rVV10": 0.47, "HSE06-D3(BJ)": 0.57, "rev-vdW-DF2": 0.48, "RPBE": 0.58}, "agreement": "The slab's 3 methods with dispersion span 0.10 eV, or 21% of r²SCAN+rVV10's value.", "zero_point_term_to_add_eV": {"r²SCAN+rVV10": -0.01}}, {"quantity": "reverse barrier", "definition": "The energy of the saddle less that of the path's end.", "eV": {"r²SCAN+rVV10": 0.8, "HSE06-D3(BJ)": 0.75, "rev-vdW-DF2": 0.7, "RPBE": 0.73}, "agreement": "The slab's 3 methods with dispersion span 0.10 eV, or 13% of r²SCAN+rVV10's value.", "zero_point_term_to_add_eV": {"r²SCAN+rVV10": -0.05}}, {"quantity": "reaction energy", "definition": "The energy of the path's end less that of the surface before the step. It's negative where the step releases energy. The product is the minimum in which this path ends, and may not be the lowest.", "eV": {"r²SCAN+rVV10": -0.32, "HSE06-D3(BJ)": -0.18, "rev-vdW-DF2": -0.21, "RPBE": -0.15}, "agreement": "The slab's 3 methods with dispersion agree on the sign, and span 0.14 eV, or 44% of r²SCAN+rVV10's value. RPBE, without dispersion, has the same sign as r²SCAN+rVV10.", "zero_point_term_to_add_eV": {"r²SCAN+rVV10": 0.04}}, {"quantity": "reaction energy to the lowest product found", "definition": "The same equation's energy, to the lowest product of a separate search over sites and conformers, which was built by rule and relaxed by DFT. No path to that product was calculated. This case's series take this value. Its route or site, before it relaxed: the group's Ga atom bridges to a Ge atom of the next dimer along the row, and what it loses takes that dimer's other atom. In it Ge15 is bonded to Ga149, Ge27, Ge16 and Ge31; Ge16 is bonded to C150, Ge28, Ge32 and Ge15; Ga149 is bonded to C154, Ge11, Ge15 and Ge27; C150 is bonded to H153, H152, H151 and Ge16.", "eV": {"r²SCAN+rVV10": -0.78, "HSE06-D3(BJ)": -0.7, "rev-vdW-DF2": -0.6, "RPBE": -0.54}, "agreement": "The slab's 3 methods with dispersion agree on the sign, and span 0.18 eV, or 23% of r²SCAN+rVV10's value. RPBE, without dispersion, has the same sign as r²SCAN+rVV10."}], "rate_constants": {"about": "log₁₀ of rates in s⁻¹ over one saddle at one site, by harmonic transition-state theory. Each takes its method's energies, and r²SCAN+rVV10's quantum vibrations of the atoms that the zero-point terms cover, with those under 50 cm⁻¹ raised to that. The spread is that of the methods with dispersion. It isn't the whole error, since tunnelling, other paths, anharmonic motion and the other atoms' entropy are left out. None is given where a barrier is too low for the theory, or from a molecule that the method binds by under 3kT. They haven't been checked against measurements, and aren't rates of growth or etching.", "tables": [{"of": "From the surface before the step over the saddle.", "rates": [{"celsius": 300, "log10_per_second": {"r²SCAN+rVV10": 7.9, "HSE06-D3(BJ)": 7.1, "rev-vdW-DF2": 7.8, "RPBE": 7.0}, "spread_in_decades": 0.8}, {"celsius": 400, "log10_per_second": {"r²SCAN+rVV10": 8.5, "HSE06-D3(BJ)": 7.8, "rev-vdW-DF2": 8.5, "RPBE": 7.8}, "spread_in_decades": 0.7}, {"celsius": 500, "log10_per_second": {"r²SCAN+rVV10": 9.0, "HSE06-D3(BJ)": 8.4, "rev-vdW-DF2": 8.9, "RPBE": 8.3}, "spread_in_decades": 0.6}]}, {"of": "Backwards from the path's end over the saddle.", "rates": [{"celsius": 300, "log10_per_second": {"r²SCAN+rVV10": 6.5, "HSE06-D3(BJ)": 6.9, "rev-vdW-DF2": 7.4, "RPBE": 7.1}, "spread_in_decades": 0.9}, {"celsius": 400, "log10_per_second": {"r²SCAN+rVV10": 7.5, "HSE06-D3(BJ)": 7.9, "rev-vdW-DF2": 8.3, "RPBE": 8.1}, "spread_in_decades": 0.8}, {"celsius": 500, "log10_per_second": {"r²SCAN+rVV10": 8.3, "HSE06-D3(BJ)": 8.6, "rev-vdW-DF2": 9.0, "RPBE": 8.8}, "spread_in_decades": 0.7}]}]}, "states": {"about": "All of these are r²SCAN+rVV10's, unless a key names another method. An atom's number is its place in the cell, and a bonded neighbour is any atom within about 1.3 times the sum of the covalent radii, which at a saddle can be a mere contact. Energies count from the surface before the step, with any arriving gas far away. An imaginary wavenumber is from DFT's curvature along a direction that the optimiser's model gave, so its size is a lower limit. Bader's charges are left out where their basins were doubtful, and on a slab with covalent bonds between like atoms, where their signs can mislead. Löwdin's are on another scale, and are too positive by the electrons that their orbitals miss, as their mean shows. A slab's gap and edges are those of the whole thin slab at its k-points, surface states and underside included, so they aren't the material's own. Those points omit Γ, so they can overstate even the slab's gap, and serve only to compare states. The dipole is the whole cell's, and is positive where its positive end is on top.", "in_order": [{"state": "the surface before the step", "is": "a minimum", "energy_eV": 0.0, "lengths_Å": {"C150–Ge10": 3.55, "Ga149–Ge15": 4.14, "Ga149–C150": 1.96}, "bonded_neighbours_Å": {"Ge10": "Ge22 2.44, Ge26 2.45, Ge9 2.53", "Ge15": "Ge31 2.44, Ge27 2.44, Ge16 2.52", "Ga149": "C154 1.96, C150 1.96, Ge11 2.41", "C150": "H153 1.09, H151 1.09, H152 1.09, Ga149 1.96"}, "loewdin_charges_e": {"Ge10": 0.2, "Ge15": 0.19, "Ga149": 0.67, "C150": -0.75, "mean of all atoms": 0.03}, "gap_eV": {"r²SCAN+rVV10": 0.74, "HSE06-D3(BJ)": 1.1}, "band_edges_from_the_vacuum_eV": {"r²SCAN+rVV10": {"highest_filled": -4.9, "lowest_empty": -4.16}, "HSE06-D3(BJ)": {"highest_filled": -5.02, "lowest_empty": -3.92}}, "dipole_e_Å": 0.23}, {"state": "the path's start", "is": "a minimum", "energy_eV": 0.1, "lengths_Å": {"C150–Ge10": 3.6, "Ga149–Ge15": 3.99, "Ga149–C150": 1.96}}, {"state": "the saddle", "is": "a saddle", "energy_eV": 0.47, "lengths_Å": {"C150–Ge10": 2.3, "Ga149–Ge15": 3.97, "Ga149–C150": 2.24}, "angles_deg": {"Ga149–C150–Ge10": 157, "C150–Ga149–Ge15": 110}, "imaginary_wavenumber_per_cm": 300, "bonded_neighbours_Å": {"Ge10": "C150 2.30, Ge26 2.46, Ge22 2.46, Ge9 2.67", "Ge15": "Ge16 2.49, Ge27 2.53, Ge31 2.54", "Ga149": "C154 1.95, C150 2.24, Ge11 2.41", "C150": "H153 1.08, H151 1.09, H152 1.09, Ga149 2.24, Ge10 2.30"}, "loewdin_charges_e": {"Ge10": 0.21, "Ge15": -0.15, "Ga149": 0.67, "C150": -0.71, "mean of all atoms": 0.03}, "gap_eV": {"r²SCAN+rVV10": 0.81, "HSE06-D3(BJ)": 1.16}, "dipole_e_Å": 0.51}, {"state": "the path's end", "is": "a minimum", "energy_eV": -0.32, "lengths_Å": {"C150–Ge10": 1.98, "Ga149–Ge15": 2.53, "Ga149–C150": 4.44}, "bonded_neighbours_Å": {"Ge10": "C150 1.98, Ge22 2.46, Ge26 2.47, Ge9 2.59", "Ge15": "Ge16 2.47, Ge27 2.50, Ge31 2.53, Ga149 2.53", "Ga149": "C154 1.96, Ge11 2.48, Ge15 2.53, Ge27 3.06", "C150": "H152 1.09, H153 1.09, H151 1.09, Ge10 1.98"}, "loewdin_charges_e": {"Ge10": 0.26, "Ge15": -0.08, "Ga149": 0.43, "C150": -0.68, "mean of all atoms": 0.03}, "gap_eV": {"r²SCAN+rVV10": 0.61, "HSE06-D3(BJ)": 0.94}, "dipole_e_Å": 0.28}]}, "structures": {"about": "Positions in Å of the reacting groups and the atoms that hold them, with the vacuum along +z. The slab is periodic in its plane, so two bonded atoms may be printed a cell apart. The minima and saddles are r²SCAN+rVV10's.", "the path's start": "Ge9 0.62 8.00 15.76; Ge10 3.03 8.01 14.93; Ge11 8.74 8.03 15.40; Ge15 8.50 11.98 15.68; Ge16 10.87 11.98 14.94; Ge22 3.91 5.87 14.12; Ge26 3.91 10.13 14.11; Ge27 8.13 10.05 14.09; Ge31 8.11 13.99 14.19; Ga149 7.57 8.53 17.47; C150 5.62 8.31 17.40; H151 5.20 8.14 18.39; H152 5.20 9.23 17.00; H153 5.35 7.49 16.74; C154 8.51 9.23 19.04", "the saddle": "Ge9 0.74 8.01 15.87; Ge10 3.31 8.02 15.17; Ge11 8.71 8.02 15.30; Ge15 8.49 11.98 15.68; Ge16 10.87 11.99 14.94; Ge22 3.89 5.90 14.06; Ge26 3.88 10.11 14.02; Ge27 8.10 10.09 14.05; Ge31 8.11 14.00 14.18; Ga149 7.26 8.51 17.17; C150 5.13 8.15 16.58; H151 4.97 7.29 17.23; H152 4.87 9.15 16.93; H153 5.59 8.01 15.61; C154 7.22 9.32 18.95", "the path's end": "Ge9 0.64 8.00 15.80; Ge10 3.19 7.99 15.39; Ge11 8.79 8.20 15.38; Ge15 8.63 11.91 15.37; Ge16 11.04 11.98 14.86; Ge22 3.84 5.96 14.15; Ge26 3.88 10.03 14.17; Ge27 8.12 10.01 13.83; Ge31 8.06 14.08 14.20; Ga149 7.96 9.99 16.88; C150 4.05 7.89 17.17; H151 3.68 7.01 17.69; H152 3.80 8.78 17.75; H153 5.13 7.82 17.06; C154 6.48 10.27 18.14"}, "run_times": ["relaxations with the learned potential PET-MAD and D3(BJ) (157 atoms): 197 s on 8 vCPUs (AMD EPYC).", "r²SCAN+rVV10 relaxation in our DFT code, with the learned potential PET-MAD choosing the steps, 14 runs (157 to 159 atoms): 343 to 761 s each on 16 vCPUs (AMD EPYC, Intel Xeon).", "r²SCAN+rVV10 single point in our DFT code, with a search for lower electronic states, 14 runs (157 atoms): 300 to 849 s each on 16 vCPUs (AMD EPYC, AMD EPYC 9755, Intel Xeon, Intel Xeon 6975P-C).", "search for the step's paths with the learned potential PET-MAD and D3(BJ) (157 atoms): 4,133 s on 16 vCPUs (AMD EPYC).", "r²SCAN+rVV10 search for saddles and their ends in our DFT code, with the learned potential PET-MAD choosing the steps (157 atoms): 21,379 s on 16 vCPUs (Intel Xeon).", "rev-vdW-DF2 single point in our DFT code, with a search for lower electronic states, 2 runs (157 atoms): 223 to 311 s each on 16 vCPUs (AMD EPYC, Intel Xeon 6975P-C).", "RPBE single point in our DFT code, with a search for lower electronic states, 2 runs (157 atoms): 253 to 339 s each on 16 vCPUs (AMD EPYC 9755, Intel Xeon).", "HSE06-D3(BJ) single point in our DFT code, with a search for lower electronic states, 2 runs (157 atoms): 45 to 47 s each on one H100.", "rev-vdW-DF2 single points on 2 structures in our DFT code, with a search for lower electronic states (157 atoms): 755 s on 16 vCPUs (AMD EPYC 9755).", "RPBE single points on 2 structures in our DFT code, with a search for lower electronic states (157 atoms): 530 s on 16 vCPUs (Intel Xeon 6975P-C).", "HSE06-D3(BJ) single points on 2 structures in our DFT code, with a search for lower electronic states (157 atoms): 84 s on one H100.", "r²SCAN+rVV10 force constants by finite differences in our DFT code, 3 runs (157 atoms): 5,558 to 6,401 s each on 16 vCPUs (Intel Xeon, Intel Xeon 6975P-C).", "search for the lowest product with the learned potential PET-MAD and D3(BJ) (157 atoms): 398 s on 16 vCPUs (Intel Xeon)."]}